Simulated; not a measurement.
{"series": "Core levels after adsorption of oxidants on hydroxylated monoclinic HfO₂(-111), with 2.3 terminal OH and 2.3 bridging OH per nm²", "what_changes": "the oxidant", "about": "These values are gathered from the members' own records, and the series may have further members that aren't given here. A pair of members is compared in the methods that have both. The methods disagree on it if two put it in opposite orders, each by more than any stated margin, and it's otherwise too close to tell if one is within that margin. Signs are counted likewise. A percentage is null where the mean size is within the margin. Agreement between methods doesn't show that they're right.", "quantities": [{"quantity": "O 1s binding energy from the clean face's vacuum level, in eV", "methods_and_checks": ["Plane-wave PAW DFT in VASP 6.6.1, as the difference of total energies with and without a core hole, corrected on a surface for the hole's periodic images. Each functional takes the same structure, which r²SCAN+rVV10 in our DFT code relaxed, mostly from a learned potential's proposal. Each element's binding energies are tied to one measured line, so the functionals' agreement on their size shows little, and it's their changes between members that test them. The runs have a frozen core, and on our test molecules r²SCAN's 2p shifts of Al, Si, P and S were on average 6 to 7% larger than all-electron PySCF's, by up to 0.6 eV, and some metals' were off by as large a share or more. A small shift whose initial- and final-state parts nearly cancel can be off by a larger one. A member with unlike atoms of an element gives the sort that its note names. Unless the quantity names an element, that atom can be of another element from one member to the next, as the one that binds comes first. Outside metals each face has its own zero, its vacuum level, so a change of binding energy between faces includes that of their potentials, and spectra wouldn't show it as it stands. Members can differ in their site and coverage, and their own records have the known errors."], "members": [{"member": "H2O", "note": "1s of O in H2O, bonded to 2 H, and to Hf of the surface; its sort is unchecked against measurements", "r²SCAN": 538.45, "HSE06": 538.47, "PBEsol": 538.35}, {"member": "H2O2", "note": "1s of O in H2O2, bonded to H and O, and to Hf of the surface; its own record has a doubt; its sort is unchecked against measurements. Its energy was slow to settle, probably as electrons drifted into a level that the hole pulls down, so every functional's value may include some or all of that transfer.", "r²SCAN": 538.74, "HSE06": 538.83, "PBEsol": 538.73}, {"member": "N2O", "note": "1s of O in N2O, bonded to N, and to Hf of the surface; its own record has a doubt; its sort is unchecked against measurements. Its energy was slow to settle, probably as electrons drifted into a level that the hole pulls down, so every functional's value may include some or all of that transfer.", "HSE06": 540.71, "PBEsol": 540.65}, {"member": "CO2", "note": "1s of O in CO2, bonded to C, and to Hf of the surface; its sort is unchecked against measurements", "r²SCAN": 537.0, "HSE06": 537.0, "PBEsol": 537.0}]}, {"quantity": "shift of the named atom's line from the free molecule's, in eV", "methods_and_checks": ["Plane-wave PAW DFT in VASP 6.6.1, as the difference of total energies with and without a core hole, corrected on a surface for the hole's periodic images. Each functional takes the same structure, which r²SCAN+rVV10 in our DFT code relaxed, mostly from a learned potential's proposal. Each element's binding energies are tied to one measured line, so the functionals' agreement on their size shows little, and it's their changes between members that test them. The runs have a frozen core, and on our test molecules r²SCAN's 2p shifts of Al, Si, P and S were on average 6 to 7% larger than all-electron PySCF's, by up to 0.6 eV, and some metals' were off by as large a share or more. A small shift whose initial- and final-state parts nearly cancel can be off by a larger one. A member with unlike atoms of an element gives the sort that its note names. Unless the quantity names an element, that atom can be of another element from one member to the next, as the one that binds comes first. Outside metals each face has its own zero, its vacuum level, so a change of binding energy between faces includes that of their potentials, and spectra wouldn't show it as it stands. Members can differ in their site and coverage, and their own records have the known errors."], "members": [{"member": "H2O", "note": "1s of O in H2O, bonded to 2 H, and to Hf of the surface; counted from free H2O's O bonded to 2 H; its sort is unchecked against measurements", "r²SCAN": -1.45, "HSE06": -1.43, "PBEsol": -1.55}, {"member": "H2O2", "note": "1s of O in H2O2, bonded to H and O, and to Hf of the surface; counted from free H2O2's O bonded to H and O; its own record has a doubt; its sort is unchecked against measurements. Its energy was slow to settle, probably as electrons drifted into a level that the hole pulls down, so every functional's value may include some or all of that transfer.", "r²SCAN": -2.14, "HSE06": -2.06, "PBEsol": -2.24}, {"member": "N2O", "note": "1s of O in N2O, bonded to N, and to Hf of the surface; counted from free N2O's O bonded to N; its own record has a doubt; its sort is unchecked against measurements. Its energy was slow to settle, probably as electrons drifted into a level that the hole pulls down, so every functional's value may include some or all of that transfer.", "HSE06": -0.97, "PBEsol": -1.17}, {"member": "CO2", "note": "1s of O in CO2, bonded to C, and to Hf of the surface; counted from free CO2's O bonded to C; its sort is unchecked against measurements", "r²SCAN": -4.44, "HSE06": -4.42, "PBEsol": -4.42}]}, {"quantity": "shift from the substrate's own line, of a surface atom that the species has changed, in eV", "methods_and_checks": ["Plane-wave PAW DFT in VASP 6.6.1, as the difference of total energies with and without a core hole, corrected on a surface for the hole's periodic images. Each functional takes the same structure, which r²SCAN+rVV10 in our DFT code relaxed, mostly from a learned potential's proposal. Each element's binding energies are tied to one measured line, so the functionals' agreement on their size shows little, and it's their changes between members that test them. The runs have a frozen core, and on our test molecules r²SCAN's 2p shifts of Al, Si, P and S were on average 6 to 7% larger than all-electron PySCF's, by up to 0.6 eV, and some metals' were off by as large a share or more. A small shift whose initial- and final-state parts nearly cancel can be off by a larger one. A member with unlike atoms of an element gives the sort that its note names. Unless the quantity names an element, that atom can be of another element from one member to the next, as the one that binds comes first. Outside metals each face has its own zero, its vacuum level, so a change of binding energy between faces includes that of their potentials, and spectra wouldn't show it as it stands. Members can differ in their site and coverage, and their own records have the known errors."], "members": [{"member": "H2O", "note": "4f7/2 of surface Hf bonded to 6 O, and to O of the species; its sort is unchecked against measurements", "r²SCAN": 0.15, "HSE06": 0.17, "PBEsol": 0.15}, {"member": "H2O2", "note": "4f7/2 of surface Hf bonded to 6 O, and to O of the species; its sort is unchecked against measurements", "r²SCAN": 0.11, "HSE06": 0.13, "PBEsol": 0.1}, {"member": "O3", "note": "4f7/2 of surface Hf bonded to 6 O, and to O of the species; its sort is unchecked against measurements", "r²SCAN": 0.39, "HSE06": 0.48, "PBEsol": 0.35}, {"member": "N2O", "note": "4f7/2 of surface Hf bonded to 6 O, and to O of the species; its sort is unchecked against measurements", "r²SCAN": 0.21, "HSE06": 0.23, "PBEsol": 0.21}, {"member": "CO2", "note": "4f7/2 of surface Hf bonded to 6 O, and to O and C of the species; its sort is unchecked against measurements", "r²SCAN": 0.34, "HSE06": 0.37, "PBEsol": 0.32}], "agreement": {"margin": 0.1, "all methods": {"on_each_member's_sign": {"agree": 4, "disagree": 0, "too_close_to_tell": 1}, "on_each_pair's_order": {"agree": 6, "disagree": 0, "too_close_to_tell": 4}}, "HSE06 against r²SCAN": {"on_each_member's_sign": {"agree": 5, "disagree": 0}, "on_each_pair's_order": {"agree": 6, "disagree": 0, "too_close_to_tell": 4}, "mean_difference": 0.036, "mean_absolute_difference_as_percent_of_the_mean_size": 15.0, "mean_absolute_difference_in_changes_between_members_as_percent_of_their_mean_size": 20.0}, "PBEsol against r²SCAN": {"on_each_member's_sign": {"agree": 4, "disagree": 0, "too_close_to_tell": 1}, "on_each_pair's_order": {"agree": 6, "disagree": 0, "too_close_to_tell": 4}, "mean_difference": -0.014, "mean_absolute_difference_as_percent_of_the_mean_size": 5.8, "mean_absolute_difference_in_changes_between_members_as_percent_of_their_mean_size": 13.3}}}]}